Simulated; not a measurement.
{"formula": "La3Pd7As4", "space_group": "C2/m", "property": "electric field gradients and quadrupole couplings", "method": {"name": "r²SCAN", "program": "dft", "known_error": "In our tests on 74 crystals, 83 quadrupole couplings of various elements lay typically 10% from the measured ones, and within 25% four times in five, though small ones can be far off."}, "notes": ["The gradients are for atoms at rest. Vzz is the tensor's principal value of largest size. A coupling is the size of eQVzz/h, for the isotope's tabulated quadrupole moment Q (Stone, IAEA, INDC(NDS)-0833, 2021). A site's number counts its element's sites in the structure's order."], "caution": "Some of these results are doubtful; see the notes after them.", "values": {"sites": {"La1": {"Vzz_1e21_V_per_m2": -8.66, "asymmetry": 0.07, "isotope": "139La", "quadrupole_coupling_size_MHz": 43.1, "highest_NQR_line_MHz": 9.24}, "La2": {"Vzz_1e21_V_per_m2": 3.09, "asymmetry": 0.25, "isotope": "139La", "quadrupole_coupling_size_MHz": 15.4, "highest_NQR_line_MHz": 3.27}, "Pd1": {"Vzz_1e21_V_per_m2": null}, "Pd2": {"Vzz_1e21_V_per_m2": null}, "Pd3": {"Vzz_1e21_V_per_m2": null}, "Pd4": {"Vzz_1e21_V_per_m2": null}, "As1": {"Vzz_1e21_V_per_m2": -7.52, "asymmetry": 0.28, "Vzz_axis": "at 71° to its shortest bond (to Pd)", "isotope": "75As", "quadrupole_coupling_size_MHz": 56.5, "highest_NQR_line_MHz": 28.6}, "As2": {"Vzz_1e21_V_per_m2": -9.33, "asymmetry": 0.86, "Vzz_axis": "at 89° to its shortest bond (to Pd)", "isotope": "75As", "quadrupole_coupling_size_MHz": 70.1, "highest_NQR_line_MHz": 39.2}}}, "structure": {"cell": {"a": 16.199, "b": 4.242, "c": 9.377, "beta": 121.7}, "sites": [["La", "2a", 0, 0, 0], ["La", "4i", 0.3163, 0, 0.3573], ["Pd", "2c", 0, 0, 0.5], ["Pd", "4i", 0.1129, 0, 0.3576], ["Pd", "4i", 0.2995, 0, 0.9613], ["Pd", "4i", 0.5144, 0, 0.7327], ["As", "4i", 0.1176, 0, 0.8185], ["As", "4i", 0.3437, 0, 0.7325]], "relaxed_in": "r²SCAN", "starting_structure": "a calculated one from the Alexandria database"}, "ground_state": {"method": "r²SCAN", "program": "dft", "energy_above_hull_meV_per_atom": 18, "magnetic_order": "none"}, "notes_on_the_results": {"notes": ["In 10²¹ V/m², Vzz comes out as −6.59 (asymmetry 0.59) at Pd1, +13.2 (asymmetry 0.49) at Pd2, −2.69 (asymmetry 0.72) at Pd3 and +3.41 (asymmetry 0.16) at Pd4. That isn't given as a value, since it's what is left of large parts that cancel, on which our codes have disagreed.", "By Löwdin's projections, As1's p orbital along the axis of Vzz holds 1.28 electrons, and the two across it 1.22 each on average; As2's p orbital along the axis of Vzz holds 1.36 electrons, and the two across it 1.24 each on average. These counts move charge from anions to cations, so they compare only between sites with like neighbours, and to about 0.03 electron. In our tests an imbalance of under 0.2 electron followed the gradient poorly.", "At La1 and La2, a coarser mesh of k-points may change the gradient by up to a quarter, or by 0.04 × 10²¹ V/m² where it is small.", "Where the asymmetry is near 1, Vzz's sign and axis say little.", "The remaining notes are on the crystal's structure and ground state.", "The crystal's relaxation moved far from the starting structure."]}, "run_times": {"this_property": ["r²SCAN single point with electric field gradients, 2 runs (14 atoms): 21 s (360 k-points) and 40 s (756 k-points) on 16 vCPUs (AMD EPYC).", "r²SCAN single point (14 atoms, 360 k-points): 37 s on 16 vCPUs (AMD EPYC).", "Together these used 26 vCPU-minutes."]}}